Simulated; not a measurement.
{"property": "binding energies and charge levels of a defect pair", "host": "wurtzite GaN", "formula": "GaN", "space_group": "P6_3mc", "defect": "In on a site of Ga next to an interstitial Li", "symbol": "In_Ga–Li_i", "method": "The defects' values and the gaps are calculated by DFT, and not measured. The main ones are the hybrid HSE06's, with r²SCAN's beside them where those were obtained. The program is the DFT code, a plane-wave PAW code, at 420 eV, with one mean-value k-point in each supercell. In every functional the cell is held at r²SCAN's lattice, and the host's sites and the distances between them are r²SCAN's. At each charge r²SCAN relaxed many starts in the small cell (sites, bonds made or broken, spins and random moves), and the best of those in the main cell. HSE06 then relaxed the best few at the charges that might be stable, with further starts where a carrier might settle on one atom. Charged cells have Kumagai and Oba's correction (Phys. Rev. B 89, 195205), by our own code, with the static permittivity. Band edges are the perfect crystal's in the same functional, a hybrid's from a coarse mesh plus r²SCAN's change to a fine one, and they aren't shifted to the measured gap. As a check of the size, r²SCAN's lowest structures were relaxed again in the large cell. There is no spin–orbit coupling, dispersion term or vibrational energy. Each run's spin is collinear and fixed. Open shells with no net spin were tried only on dangling bonds in a covalent crystal, or where some moments had turned over by themselves. Holes on separate anions were mostly tried only with parallel spins, so their net spin is undecided.", "known_error": "Against 60 measured levels of pairs, most of them in Si and none a deep one in an oxide, this method's HSE06 missed by 0.09 eV on average and by at most 0.42, so close levels or spins may be in the wrong order, and 14 of the 60 came out metastable or at or beyond a band's edge. Against 18 measured binding energies HSE06 missed by 0.21 eV on average and by at most 0.74, nearly always binding too strongly. Other functionals' values weren't checked against measurements. Levels in wide-gap oxides and nitrides are probably less sure, since they move with the share of exact exchange. The large cell moved about 95% of r²SCAN's levels and bindings by 0.09 eV or less, though it tends to move a layered host's further. Searching 61 defects again, with three times the random moves, found a lower state in HSE06 for 5 of them, by 0.2 to 0.5 eV, and at 7 of 183 stable charges.", "definitions": "The two parts are nearest neighbours of their kinds of site, and an interstitial lies beside its partner or on an atom beside it. A binding energy is the separate parts' energy less the pair's, so it's positive where they attract. At a fixed charge the parts share it in the cheapest way that their counted states allow, which may leave a hole (h⁺) or an electron (e⁻) to the crystal. At a given Fermi level each has its own stable charge, and electrons come and go at that level. A neutral defect is the lowest of its neutral state and its charged ones with their carriers given to the crystal, at the band's edge or self-trapped. Each charge has the lowest sites, shape and spin that were found for it, so a level may join states on unlike sites. Levels are thermodynamic. Stable charges, structures and unlabelled values are HSE06's. A level at or just beyond an edge is of a localised state, and may lie inside the real gap, above all where HSE06's is too narrow. Another functional's values are for the same charges, from its own valence band, and may lie outside its own gap. They're left out where no such state was obtained in it, or its lowest isn't counted. A state isn't counted if a carrier has over 30% of its weight spread on the far half of the atoms, so shallow, hydrogen-like levels are missing, and such a donor or acceptor shows as charged across the gap. Nor is one in which the host breaks down at an extreme charge, by joining its anions with more holes than the parts bring or by further atoms leaving their sites, though most that have a milder charge's shape do count, as do most pairs with v_O at +2. Such states weren't searched in full. A state's energy is its cell's less the perfect cell's, with its electrons exchanged at the valence band's top and no reservoir for its atoms. Its nearest atoms are in Å from its middle. An atom's moment is the spin in its share of the cell, which can be a neighbour's dangling bond's. A small v is a vacancy.", "notes_with_values_in_HSE06_unless_they_name_another_method": [], "band_gap_eV": {"HSE06": 3.2, "r2SCAN": 2.35}, "binding_energies": {"at_fixed_charge": [{"reaction": "In_Ga(0) + Li_i(+1) → In_Ga–Li_i(+1)", "binding_eV": {"HSE06": 0.07, "r2SCAN": 0.07, "r2SCAN_in_the_large_cell": 0.07}}], "by_fermi_level_in_HSE06": [{"fermi_level": "the valence band's top", "reaction": "In_Ga(0) + Li_i(+1) → In_Ga–Li_i(+1)", "binding_eV": {"HSE06": 0.07}}, {"fermi_level": "mid-gap", "reaction": "In_Ga(0) + Li_i(+1) → In_Ga–Li_i(+1)", "binding_eV": {"HSE06": 0.07}}, {"fermi_level": "the conduction band's bottom", "reaction": "In_Ga(0) + Li_i(+1) → In_Ga–Li_i(+1)", "binding_eV": {"HSE06": 0.07}}], "between_neutral_defects_in_HSE06": {"binding_eV": {"HSE06": 0.07}, "with_their_carriers_in_the_crystal": ["In_Ga–Li_i(+1)", "Li_i(+1)"]}}, "stable_charges_in_HSE06": [1], "charge_transition_levels": [], "parts_alone": {"In_Ga": {"stable_charges_in_HSE06": [0], "charge_transition_levels": []}, "Li_i": {"stable_charges_in_HSE06": [1], "charge_transition_levels": []}}, "states": [{"method": "HSE06", "charge": 1, "stable_for_fermi_levels_eV": [0.0, 3.2], "net_spin_μB": 0, "structure": "One Li lies between the sites, with 3 N at 1.88 to 1.94 Å and 6 Ga at 2.29 to 2.42 Å. One In lies on a 4-fold site of Ga, with 4 N at 2.10 to 2.12 Å. Those two atoms are 4.00 Å apart.", "energy_eV": {"HSE06": -2022.72}, "of_which_Kumagai_Oba_correction_eV": 0.258, "nearest_atoms": ["Li -1.62 0.93 -0.70", "In 1.62 -0.93 0.70", "N -0.11 0.07 0.01", "N -1.58 2.73 0.05", "N -3.16 0.01 0.05", "N 3.34 0.06 0.02", "N 1.61 -2.92 0.02", "N 1.62 -0.93 2.81", "Ga -3.25 -0.07 -1.96", "Ga -1.56 2.85 -1.96", "Ga 0.08 -0.05 -1.97", "Ga -3.23 1.87 0.77", "Ga -1.60 -0.99 0.76", "Ga 0.06 1.88 0.76", "N -3.14 1.81 -2.50", "N -1.58 -0.92 -2.52", "N 0.02 1.83 -2.52"], "next_state_found": {"method": "HSE06", "higher_by_eV": {"HSE06": 0.14}, "net_spin_μB": 0, "structure": "One Li lies between the sites, with 3 N at 1.94 to 1.99 Å, 5 Ga at 2.30 to 2.42 Å and 1 In at 2.47 Å. One In lies on a 4-fold site of Ga, with 4 N at 2.07 to 2.15 Å and 1 Li at 2.47 Å. Those two atoms are 2.47 Å apart."}}], "search": {"charges_tried": [-1, 0, 1, 2, 3], "r2SCAN_relaxations_in_the_small_cell": 266, "r2SCAN_relaxations_in_the_main_cell": 14, "HSE06_relaxations": 2}, "host_crystal": {"lattice": "relaxed in r²SCAN", "primitive_cell_Å": ["3.1830 0.0000 0.0000", "-1.5915 2.7566 0.0000", "0.0000 0.0000 5.1833"], "atoms_Å": ["Ga 0.0000 1.8377 0.0001", "Ga 1.5915 0.9189 2.5917", "N 0.0000 1.8377 1.9530", "N 1.5915 0.9189 4.5447"], "static_permittivity_in_r2SCAN_xx_yy_zz": [9.6, 9.6, 10.6], "supercells": {"small": {"atoms": 72, "nearest_image_Å": 9.9}, "main": {"atoms": 156, "nearest_image_Å": 12.6, "matrix": [[3, -1, 1], [-2, -3, 2], [1, -2, -2]], "k_point": [0.23, 0.27, 0.25]}, "large": {"atoms": 312, "nearest_image_Å": 16.4}}}, "run_times": ["search of many r²SCAN relaxations, four at a time, in the small cell, 8 runs (72 to 73 atoms): 520 to 1,212 s each on 16 vCPUs (AMD EPYC).", "r²SCAN relaxation, in the main cell, 15 runs: 49 to 193 s each on 8 vCPUs (AMD EPYC).", "HSE06 band edges, in the primitive cell (4 atoms): 11 s on 32 vCPUs (AMD EPYC).", "r²SCAN band edges, in the primitive cell, 2 runs (4 atoms): 6 to 9 s each on 32 vCPUs (AMD EPYC).", "HSE06 relaxation, in the main cell, 3 runs: 6 s each on one H100.", "r²SCAN relaxation, in the large cell: 58 s on 32 vCPUs (AMD EPYC).", "r²SCAN relaxation, in the large cell: 5 s on one H100."]}